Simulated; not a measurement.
{"formula": "BaY2PdO5", "space_group": "P4/mbm", "property": "dielectric response", "method": {"name": "r²SCAN perturbation theory, at 0 K", "program": "dft", "known_error": "In our tests against measurements, in r²SCAN, electronic permittivities over 5, in transition metals' compounds, were typically 16% too high (12 crystals), and static ones from 20 to 40 were 16% off (20, mostly measured at room temperature)."}, "notes": ["The indices and the reflectance, at normal incidence, hold well below the gap and above the vibrations, and the polarisability is by Clausius and Mossotti's relation. A single permittivity is a mean over directions, and the single index and the reflectance follow from the mean electronic permittivity. The principal indices are listed lowest first, and the birefringence is their spread.", "Tensors have x along a and y in the plane of a and b, and a Born tensor is that of the atom at its site's listed position, with a row for each direction of the field. An element's sites are numbered in the structure's order.", "The listed frequencies are harmonic, at Γ and transverse, with each degenerate set given once. Stability away from Γ wasn't calculated.", "The remaining notes are on the crystal's structure and ground state.", "In our tests on compounds of Rh, Ir, Pd, Pt or Au with oxygen or a halogen, the gap in r²SCAN was typically 30 to 50% narrower than HSE06's, which may itself be too wide."], "caution": "Some of these results are doubtful; see the notes after them.", "values": {"static_permittivity": 23.3, "electronic_permittivity": 5.05, "ionic_permittivity": 18.3, "refractive_index": 2.25, "principal_refractive_indices": [2.204, 2.204, 2.332], "birefringence": 0.128, "reflectance_below_the_gap": 0.148, "electronic_polarisability_Å3_per_formula_unit": 17.1, "static_permittivity_tensor": [[23.5, 0, 0], [0, 23.5, 0], [0, 0, 22.9]], "electronic_permittivity_tensor": [[4.86, 0, 0], [0, 4.86, 0], [0, 0, 5.44]], "born_charges_e": [{"site": "Ba", "mean": 2.84, "tensor": [[2.9, -0.09, 0], [0.09, 2.9, 0], [0, 0, 2.72]]}, {"site": "Y", "mean": 4.12, "tensor": [[4.12, 0.47, 0], [0.47, 4.12, 0], [0, 0, 4.13]]}, {"site": "Pd", "mean": 1.11, "tensor": [[0.34, -0.99, 0], [-0.99, 0.34, 0], [0, 0, 2.64]]}, {"site": "O1", "mean": -2.66, "tensor": [[-2.87, 0.33, 0], [-0.33, -2.87, 0], [0, 0, -2.24]]}, {"site": "O2", "mean": -2.38, "tensor": [[-2.15, -0.32, 0.42], [-0.32, -2.15, 0.42], [0.64, 0.64, -2.85]]}], "infrared_active_frequencies_cm-1": [94, 94, 109, 139, 167, 211, 226, 232, 308, 319, 346, 367, 435, 597, 665], "permittivity_that_each_adds": [0.35, 3.48, 0.3, 4.23, 2.83, 0.16, 0.22, 3.41, 1.15, 0.06, 0.84, 0.42, 0.01, 0.54, 0.26], "other_optical_frequencies_cm-1": [88, 93, 129, 137, 146, 171, 175, 193, 201, 233, 243, 261, 296, 328, 370, 370, 394, 405, 588, 613, 700, 712], "highest_polar_longitudinal_frequency_cm-1": 710}, "structure": {"cell": {"a": 6.525, "c": 5.86}, "sites": [["Ba", "2a", 0, 0, 0], ["Y", "4h", 0.1736, 0.6736, 0.5], ["Pd", "2d", 0, 0.5, 0], ["O", "2b", 0, 0, 0.5], ["O", "8k", 0.3593, 0.8593, 0.2587]], "relaxed_in": "r²SCAN", "starting_structure": "a measured one from the Crystallography Open Database"}, "ground_state": {"method": "r²SCAN", "program": "dft", "energy_above_hull_meV_per_atom": 5, "magnetic_order": "none"}, "notes_on_the_results": {"notes": ["The k-mesh may be coarse for the vibrations. It wasn't refined further, since a small error in their forces would change the static permittivity by under 4%.", "Of the 18.3 that the ions add to the mean permittivity, 4.23 comes from the vibration at 139 cm⁻¹ (kinetic energy 55% Pd, 19% Ba, 14% O and 13% Y), 3.48 from that at 94 cm⁻¹ (68% Ba, 17% Pd and 12% O) and 3.41 from that at 232 cm⁻¹ (51% O, 33% Y and 15% Pd). The lowest vibration that adds 0.1 or more is at 94 cm⁻¹ (81% Ba and 15% Pd), and adds 0.35. The polar vibrations' mean frequency, weighted by what each adds and taken over inverse squares, is 145 cm⁻¹.", "The lowest optical vibration's kinetic energy is 100% Ba, and the highest one's 98% O.", "The structure's symmetry forbids piezoelectricity."]}, "run_times": {"this_property": ["r²SCAN DFPT Γ-point phonons, permittivity and Born charges with their ground state (18 atoms, 54 k-points, 54-point k-mesh for the density and further k-points of its own for the field's response): 33 s on 16 vCPUs (AMD EPYC)."]}}